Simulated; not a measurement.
{"subject": "A step of wet etching: the Si–N bond of SiF₃–N(SiH₃)₂, attacked in water by HF with acetic acid, with 3 further water molecules", "context": "The cluster is a free molecule that stands for one site of silicon nitride, with no lattice to hold it. The etchant is met in HF diluted with acetic acid. Clusters and etchants are crossed systematically, so this needn't be a workable etch, and one step's rate isn't a film's etch rate.", "cluster_smiles": "F[Si:1](F)(F)[N:2]([SiH3])[SiH3]", "etchant_smiles": "[FH:3].CC(O)=O", "numbered_atoms": "1 is the centre, 2 leaves it, and 3 or an atom like it attacks. Protons on N, O, S and halogens are free to move, so the names are of the starting forms.", "total_charge": 0, "method": {"search": "A learned potential (OrbMol-v2), with a correction for the solvent that we fitted to DFT, searched at random for the complexes, intermediates and saddles, with protons passing directly or by way of the other molecules. It kept only paths on which the named etchant breaks the named bond, though a water may bind the centre too, and which leave the cluster's other bonds whole. So an attack by another of the molecules, on another bond or on a capping group may be faster. Most of that search ran on a quicker network that we taught to copy the potential, which then refined the lowest. All structures are closed shells, so no path by way of radicals, or of the solid's own electrons and holes, was searched.", "structures_and_vibrations": "B3LYP-D4 in PySCF, in a C-PCM continuum of water with SMD's radii (but at least 2 Å for metals), then converged the lowest candidates, followed each saddle downhill to both its ends by relaxations in short steps, and gave the vibrations, by differences of its forces. Its basis is def2-SVP on H to F, and def2-TZVP on heavier atoms without the main groups' f functions, with diffuse functions on N, chalcogens and halogens. Every structure, vibration and energy here is from DFT or beyond. ", "energies": "Final energies are single points by PySCF, in the def2-TZVPD basis with density fitting, in SMD's continuum of water at 25 °C, with SMD18's radii for Br and I and at least 2 Å for each metal. Elements past Kr have def2's scalar-relativistic core potentials, and there is no other relativity, no spin–orbit coupling and no counterpoise correction. The second continuum is C-PCM, with 1.2 times the van der Waals radii (1.32 Å for H, and at least 2.4 Å for metals) and no surface tensions. The values in a vacuum are on the same structures. There most ions with two or more negative charges don't bind their last electrons, which only the basis holds in. CCSD(T) is a composite estimate of its basis limit in a vacuum, with ωB97M-V's solvation energy added: Hartree–Fock in quadruple zeta, MP2's correlation extrapolated from triple and quadruple zeta (both by PySCF), and Psi4's DLPNO-CCSD(T) less its local MP2 in triple zeta, with its normal cut-offs, but for a tight one on pairs and looser ones on triples. The bases are jun-cc-pV(n+d)Z for H, B to F and Al to Cl, cc-pwCVnZ for the d block, and aug-cc-pwCVnZ less its highest diffuse shell for the heavier p block, with core potentials from Cu on. The d block's outer cores and the heavier p block's d shells are correlated, and other cores are frozen. On 14 small reactions of ours, the local approximation was 0.014 eV (0.6% of their mean size) from canonical CCSD(T) on average, and at most 0.04 eV (3%), and bound every complex a little too weakly.", "charges_and_bond_orders": "Charges, Wiberg's bond orders (both in intrinsic atomic orbitals) and frontier levels are ωB97M-V's in SMD. Atoms are numbered by their lines in that point's own structure, and angles are in degrees.", "free_energies": "A free energy adds to each method's energy the zero-point and thermal terms of a rigid rotor and harmonic oscillator, with Grimme's free-rotor entropy for soft modes, at 1 mol/L. Each state is the lowest arrangement that was found for it, with no symmetry number or entropy of conformers, so values are for one bond. Changes of conformer and of hydrogen bonds, the moves of protons away from an intermediate's centre or within the reactants' and products' complexes, and a metal's uptake of water are all taken to be fast.", "barriers_and_rates": "The barrier is the largest rise in free energy along the path, from the separate reactants, their complex, or any intermediate that is reached before that rise's top. B3LYP-D4, with estimated thermal terms, judges which minima off the path are so reached. But where such a minimum seemed deep enough to raise the barrier, and its way in lay within about 30 kJ/mol of that top, ωB97M-V at 25 °C settles it for all methods. Every method's barrier is along the path that is lowest by ωB97M-V, which needn't be its own lowest. Rates are Eyring's, with no tunnelling or recrossing. The continuum is that of pure water at 25 °C at every temperature, which is a rough stand-in for a hot or concentrated bath, and its own entropy is counted in the energy. Bringing molecules together costs a gas's entropy here, so a barrier from the separate reactants probably grows too fast with temperature, by roughly 15 kJ/mol in 100 K, and these rates give no reliable activation energy. One sort of minimum off the path doesn't count towards the barrier: one with another of the molecules on its centre, if breaking the named bond from there was found to be clearly easier than returning to the path."}, "known_errors": "These calculations missed their check against measurements, in every method. On 31 measured rates of molecules in water, ωB97M-V's barriers are 13 kJ/mol (17%) off on average, which is over a hundredfold in rate. It orders 49 of 53 clearly different pairs of molecules' rates rightly, but its differences are about as far off as the measured ones are large. Against 19 etch rates of Si, Ge and their compounds, each taken as one site's barrier, it's 27 kJ/mol (30%) off, and orders only 16 of 21 clear pairs rightly, so it doesn't predict selectivities. Its 22 activation energies are 30 kJ/mol (51%) too low on average. No molecule tested an oxidation, fluoride's attack on Si, or any bond of Si or Ge but Si–O, and nothing tested HfO₂, ZrO₂, a low-k film or any III–V compound but AlN. For Si–N bonds, ωB97M-V's barriers are 38 kJ/mol (40%) too low on average against six etch rates of silicon nitride, and they wrongly make it faster than silica in dilute HF. In our own tests, three new searches in place of the one, with an earlier and less thorough way of following them up, moved 102 barriers by 4 kJ/mol (6%) on average, 13 of them by over 10, and by at most 26. Converging and vibrating the structures again in a triple-zeta basis on every atom moved 21 smaller cases' barriers by 1.2 kJ/mol (1.4%) on average, and by at most 4. The forces leave out the grid's response. Adding it, on a finer grid, moved 34 structures' free energies by 0.3 kJ/mol on average (0.4% of a typical barrier), and by at most 3.", "separate_reactants": {"about": "The zero of every level is the cluster alone at 1 mol/L, and the etchant together with its waters at 1 mol/L, each in the continuum. That leaves out the coming together of C₂H₄O₂ and HF from a dilute bath, whose free energy is +5 kJ/mol by ωB97M-V at 1 mol/L, from three waters round each.", "cluster": {"centre": "Si2", "centre's_charge": 2.08, "centre's_neighbours": [{"atoms": "Si2–N5", "group": "N(Si)(Si), which leaves", "length_ang": 1.675, "bond_order": 0.83, "charge": -1.36, "hydrogen_bonds_accepted": 0}, {"atoms": "Si2–F1", "group": "F", "length_ang": 1.591, "bond_order": 0.66, "charge": -0.56, "hydrogen_bonds_accepted": 0, "angle_from_the_leaving_atom": 114}, {"atoms": "Si2–F3", "group": "F", "length_ang": 1.592, "bond_order": 0.65, "charge": -0.56, "hydrogen_bonds_accepted": 0, "angle_from_the_leaving_atom": 110}, {"atoms": "Si2–F4", "group": "F", "length_ang": 1.592, "bond_order": 0.66, "charge": -0.56, "hydrogen_bonds_accepted": 0, "angle_from_the_leaving_atom": 114}], "highest_filled_eV": -10.519, "lowest_empty_eV": 0.73}, "etchant_with_its_waters": {"molecules": "C₂H₄O₂ + HF + 3 H₂O", "highest_filled_eV": -10.749}}, "mechanism": "associative: the centre takes a new group, and the bond breaks afterwards", "lowest_path_found": [{"point": "the reactants' complex", "molecules": "Si₃H₆NF₃ + C₂H₄O₂ + HF + 3 H₂O", "free_energy_at_25_C_kJ_per_mol": {"ωB97M-V": 25.6, "PBE0-D3(BJ)": 31.4, "r²SCAN-D4": 22.5, "LC-ωPBE-D3(BJ)": 30.0, "ωB97M-V in C-PCM": 36.9}, "energy_without_thermal_terms_by_ωB97M-V_kJ_per_mol": -36.3, "centre": "Si2", "centre's_charge": 2.05, "centre's_neighbours": [{"atoms": "Si2–N5", "group": "N(Si)(Si), which leaves", "length_ang": 1.678, "bond_order": 0.83, "charge": -1.35, "hydrogen_bonds_accepted": 0}, {"atoms": "Si2–F1", "group": "F", "length_ang": 1.59, "bond_order": 0.65, "charge": -0.56, "hydrogen_bonds_accepted": 0, "angle_from_the_leaving_atom": 117}, {"atoms": "Si2–F3", "group": "F", "length_ang": 1.589, "bond_order": 0.66, "charge": -0.56, "hydrogen_bonds_accepted": 0, "angle_from_the_leaving_atom": 114}, {"atoms": "Si2–F4", "group": "F", "length_ang": 1.602, "bond_order": 0.64, "charge": -0.57, "hydrogen_bonds_accepted": 0, "angle_from_the_leaving_atom": 109}]}, {"point": "saddle 1", "what": "Between the two ends of its descents, Si2–F8 forms and H27 moves from F8 to O13.", "unstable_mode_per_cm": "178i", "that_mode_mostly_changes": ["Si2–F8", "O13–H27", "F8–H27"], "free_energy_at_25_C_kJ_per_mol": {"ωB97M-V": 27.7, "PBE0-D3(BJ)": 34.1, "r²SCAN-D4": 26.4, "LC-ωPBE-D3(BJ)": 29.7, "ωB97M-V in C-PCM": 40.1}, "energy_without_thermal_terms_by_ωB97M-V_kJ_per_mol": -28.2, "centre": "Si2", "centre's_charge": 2.03, "centre's_neighbours": [{"atoms": "Si2–N5", "group": "N(Si)(Si), which leaves", "length_ang": 1.685, "bond_order": 0.81, "charge": -1.34, "hydrogen_bonds_accepted": 0}, {"atoms": "Si2–F1", "group": "F", "length_ang": 1.597, "bond_order": 0.65, "charge": -0.57, "hydrogen_bonds_accepted": 0, "angle_from_the_leaving_atom": 120}, {"atoms": "Si2–F3", "group": "F", "length_ang": 1.594, "bond_order": 0.65, "charge": -0.57, "hydrogen_bonds_accepted": 0, "angle_from_the_leaving_atom": 118}, {"atoms": "Si2–F4", "group": "F", "length_ang": 1.62, "bond_order": 0.6, "charge": -0.59, "hydrogen_bonds_accepted": 0, "angle_from_the_leaving_atom": 105}, {"atoms": "Si2–F8", "group": "F", "length_ang": 2.416, "bond_order": 0.13, "charge": -0.58, "hydrogen_bonds_accepted": 1, "angle_from_the_leaving_atom": 82}], "other_changing_bonds": [{"atoms": "F8–H27", "length_ang": 1.135, "bond_order": 0.41}, {"atoms": "O13–H27", "length_ang": 1.21, "bond_order": 0.42}], "other_imaginary_modes_counted_as_real_per_cm": ["9i"]}, {"point": "intermediate 1", "what": "an adduct", "molecules": "Si₃H₆NF₄⁻ + C₂H₄O₂ + H₃O⁺ + 2 H₂O", "free_energy_at_25_C_kJ_per_mol": {"ωB97M-V": -6.4, "PBE0-D3(BJ)": -0.9, "r²SCAN-D4": -6.2, "LC-ωPBE-D3(BJ)": -4.7, "ωB97M-V in C-PCM": 14.5}, "energy_without_thermal_terms_by_ωB97M-V_kJ_per_mol": -82.4, "centre": "Si2", "centre's_charge": 2.0, "centre's_neighbours": [{"atoms": "Si2–N5", "group": "N(Si)(Si), which leaves", "length_ang": 1.729, "bond_order": 0.74, "charge": -1.34, "hydrogen_bonds_accepted": 0}, {"atoms": "Si2–F1", "group": "F", "length_ang": 1.654, "bond_order": 0.57, "charge": -0.58, "hydrogen_bonds_accepted": 1, "angle_from_the_leaving_atom": 121}, {"atoms": "Si2–F3", "group": "F", "length_ang": 1.635, "bond_order": 0.6, "charge": -0.6, "hydrogen_bonds_accepted": 0, "angle_from_the_leaving_atom": 123}, {"atoms": "Si2–F4", "group": "F", "length_ang": 1.693, "bond_order": 0.51, "charge": -0.62, "hydrogen_bonds_accepted": 0, "angle_from_the_leaving_atom": 93}, {"atoms": "Si2–F8", "group": "F", "length_ang": 1.727, "bond_order": 0.47, "charge": -0.6, "hydrogen_bonds_accepted": 1, "angle_from_the_leaving_atom": 92}]}, {"point": "saddle 2", "what": "Between the two ends of its descents, H27 moves from O13 to N5.", "unstable_mode_per_cm": "1010i", "that_mode_mostly_changes": ["O13–H27", "N5–H27"], "free_energy_at_25_C_kJ_per_mol": {"ωB97M-V": 24.1, "PBE0-D3(BJ)": 24.9, "r²SCAN-D4": 16.9, "LC-ωPBE-D3(BJ)": 21.6, "ωB97M-V in C-PCM": 38.0}, "energy_without_thermal_terms_by_ωB97M-V_kJ_per_mol": -36.4, "centre": "Si2", "centre's_charge": 2.02, "centre's_neighbours": [{"atoms": "Si2–N5", "group": "NH(Si)(Si), which leaves", "length_ang": 1.809, "bond_order": 0.61, "charge": -1.22, "hydrogen_bonds_accepted": 0}, {"atoms": "Si2–F1", "group": "F", "length_ang": 1.704, "bond_order": 0.49, "charge": -0.6, "hydrogen_bonds_accepted": 1, "angle_from_the_leaving_atom": 89}, {"atoms": "Si2–F3", "group": "F", "length_ang": 1.624, "bond_order": 0.62, "charge": -0.58, "hydrogen_bonds_accepted": 0, "angle_from_the_leaving_atom": 119}, {"atoms": "Si2–F4", "group": "F", "length_ang": 1.682, "bond_order": 0.52, "charge": -0.61, "hydrogen_bonds_accepted": 0, "angle_from_the_leaving_atom": 91}, {"atoms": "Si2–F8", "group": "F", "length_ang": 1.626, "bond_order": 0.62, "charge": -0.59, "hydrogen_bonds_accepted": 0, "angle_from_the_leaving_atom": 121}], "other_changing_bonds": [{"atoms": "N5–H27", "length_ang": 1.269, "bond_order": 0.45}, {"atoms": "O13–H27", "length_ang": 1.262, "bond_order": 0.38}]}, {"point": "intermediate 2", "what": "an adduct", "molecules": "Si₃H₇NF₄ + C₂H₄O₂ + 3 H₂O", "free_energy_at_25_C_kJ_per_mol": {"ωB97M-V": 1.2, "PBE0-D3(BJ)": 9.7, "r²SCAN-D4": 1.8, "LC-ωPBE-D3(BJ)": 3.0, "ωB97M-V in C-PCM": 8.9}, "energy_without_thermal_terms_by_ωB97M-V_kJ_per_mol": -65.3, "centre": "Si2", "centre's_charge": 2.05, "centre's_neighbours": [{"atoms": "Si2–N5", "group": "NH(Si)(Si), which leaves", "length_ang": 1.956, "bond_order": 0.46, "charge": -1.12, "hydrogen_bonds_accepted": 0}, {"atoms": "Si2–F1", "group": "F", "length_ang": 1.624, "bond_order": 0.6, "charge": -0.58, "hydrogen_bonds_accepted": 0, "angle_from_the_leaving_atom": 88}, {"atoms": "Si2–F3", "group": "F", "length_ang": 1.623, "bond_order": 0.6, "charge": -0.57, "hydrogen_bonds_accepted": 0, "angle_from_the_leaving_atom": 88}, {"atoms": "Si2–F4", "group": "F", "length_ang": 1.653, "bond_order": 0.58, "charge": -0.61, "hydrogen_bonds_accepted": 0, "angle_from_the_leaving_atom": 179}, {"atoms": "Si2–F8", "group": "F", "length_ang": 1.617, "bond_order": 0.61, "charge": -0.58, "hydrogen_bonds_accepted": 0, "angle_from_the_leaving_atom": 88}]}, {"point": "saddle 3", "what": "Between the two ends of its descents, Si2–O13 forms.", "unstable_mode_per_cm": "62i", "that_mode_mostly_changes": ["Si2–O13"], "free_energy_at_25_C_kJ_per_mol": {"ωB97M-V": 9.8, "PBE0-D3(BJ)": 20.7, "r²SCAN-D4": 12.1, "LC-ωPBE-D3(BJ)": 13.6, "ωB97M-V in C-PCM": 17.2}, "energy_without_thermal_terms_by_ωB97M-V_kJ_per_mol": -59.4, "centre": "Si2", "centre's_charge": 2.04, "centre's_neighbours": [{"atoms": "Si2–N5", "group": "NH(Si)(Si), which leaves", "length_ang": 1.955, "bond_order": 0.46, "charge": -1.11, "hydrogen_bonds_accepted": 0}, {"atoms": "Si2–F1", "group": "F", "length_ang": 1.653, "bond_order": 0.58, "charge": -0.61, "hydrogen_bonds_accepted": 0, "angle_from_the_leaving_atom": 175}, {"atoms": "Si2–F3", "group": "F", "length_ang": 1.622, "bond_order": 0.6, "charge": -0.58, "hydrogen_bonds_accepted": 0, "angle_from_the_leaving_atom": 87}, {"atoms": "Si2–F4", "group": "F", "length_ang": 1.623, "bond_order": 0.59, "charge": -0.59, "hydrogen_bonds_accepted": 0, "angle_from_the_leaving_atom": 90}, {"atoms": "Si2–F8", "group": "F", "length_ang": 1.629, "bond_order": 0.59, "charge": -0.58, "hydrogen_bonds_accepted": 0, "angle_from_the_leaving_atom": 87}, {"atoms": "Si2–O13", "group": "OH₂", "length_ang": 3.154, "bond_order": 0.04, "charge": -0.76, "hydrogen_bonds_accepted": 1, "angle_from_the_leaving_atom": 91}]}, {"point": "intermediate 3", "what": "an adduct", "molecules": "Si₃H₉NOF₄ + C₂H₄O₂ + 2 H₂O", "free_energy_at_25_C_kJ_per_mol": {"ωB97M-V": -34.4, "PBE0-D3(BJ)": -19.6, "r²SCAN-D4": -29.5, "LC-ωPBE-D3(BJ)": -32.6, "ωB97M-V in C-PCM": -20.9}, "energy_without_thermal_terms_by_ωB97M-V_kJ_per_mol": -112.2, "centre": "Si2", "centre's_charge": 1.97, "centre's_neighbours": [{"atoms": "Si2–N5", "group": "NH(Si)(Si), which leaves", "length_ang": 2.017, "bond_order": 0.41, "charge": -1.1, "hydrogen_bonds_accepted": 0}, {"atoms": "Si2–F1", "group": "F", "length_ang": 1.68, "bond_order": 0.51, "charge": -0.62, "hydrogen_bonds_accepted": 0, "angle_from_the_leaving_atom": 88}, {"atoms": "Si2–F3", "group": "F", "length_ang": 1.672, "bond_order": 0.55, "charge": -0.63, "hydrogen_bonds_accepted": 0, "angle_from_the_leaving_atom": 178}, {"atoms": "Si2–F4", "group": "F", "length_ang": 1.682, "bond_order": 0.51, "charge": -0.62, "hydrogen_bonds_accepted": 0, "angle_from_the_leaving_atom": 87}, {"atoms": "Si2–F8", "group": "F", "length_ang": 1.672, "bond_order": 0.53, "charge": -0.63, "hydrogen_bonds_accepted": 0, "angle_from_the_leaving_atom": 88}, {"atoms": "Si2–O15", "group": "OH₂", "length_ang": 1.846, "bond_order": 0.43, "charge": -0.71, "hydrogen_bonds_accepted": 0, "angle_from_the_leaving_atom": 89}], "imaginary_modes_counted_as_real_per_cm": ["14i"]}, {"point": "saddle 4", "what": "Between the two ends of its descents, H32 moves from O15 to O14.", "unstable_mode_per_cm": "444i", "that_mode_mostly_changes": ["O14–H32", "O15–H32"], "free_energy_at_25_C_kJ_per_mol": {"ωB97M-V": -28.8, "PBE0-D3(BJ)": -17.2, "r²SCAN-D4": -31.8, "LC-ωPBE-D3(BJ)": -28.5, "ωB97M-V in C-PCM": -16.5}, "energy_without_thermal_terms_by_ωB97M-V_kJ_per_mol": -103.2, "note": "By ωB97M-V, with the thermal terms, it lies under a neighbouring minimum, and so is no barrier from that side.", "centre": "Si2", "centre's_charge": 1.96, "centre's_neighbours": [{"atoms": "Si2–N5", "group": "NH(Si)(Si), which leaves", "length_ang": 2.003, "bond_order": 0.41, "charge": -1.09, "hydrogen_bonds_accepted": 0}, {"atoms": "Si2–F1", "group": "F", "length_ang": 1.69, "bond_order": 0.53, "charge": -0.6, "hydrogen_bonds_accepted": 1, "angle_from_the_leaving_atom": 179}, {"atoms": "Si2–F3", "group": "F", "length_ang": 1.682, "bond_order": 0.51, "charge": -0.62, "hydrogen_bonds_accepted": 0, "angle_from_the_leaving_atom": 89}, {"atoms": "Si2–F4", "group": "F", "length_ang": 1.679, "bond_order": 0.53, "charge": -0.61, "hydrogen_bonds_accepted": 0, "angle_from_the_leaving_atom": 88}, {"atoms": "Si2–F8", "group": "F", "length_ang": 1.701, "bond_order": 0.49, "charge": -0.6, "hydrogen_bonds_accepted": 1, "angle_from_the_leaving_atom": 88}, {"atoms": "Si2–O15", "group": "OH₂", "length_ang": 1.796, "bond_order": 0.49, "charge": -0.77, "hydrogen_bonds_accepted": 0, "angle_from_the_leaving_atom": 88}], "other_changing_bonds": [{"atoms": "O14–H32", "length_ang": 1.226, "bond_order": 0.4}, {"atoms": "O15–H32", "length_ang": 1.187, "bond_order": 0.43}]}, {"point": "intermediate 4", "what": "an adduct", "molecules": "Si₃H₈NOF₄⁻ + C₂H₄O₂ + H₃O⁺ + H₂O", "free_energy_at_25_C_kJ_per_mol": {"ωB97M-V": -21.4, "PBE0-D3(BJ)": -9.6, "r²SCAN-D4": -24.0, "LC-ωPBE-D3(BJ)": -20.3, "ωB97M-V in C-PCM": -7.4}, "energy_without_thermal_terms_by_ωB97M-V_kJ_per_mol": -102.8, "centre": "Si2", "centre's_charge": 1.95, "centre's_neighbours": [{"atoms": "Si2–N5", "group": "NH(Si)(Si), which leaves", "length_ang": 2.022, "bond_order": 0.4, "charge": -1.09, "hydrogen_bonds_accepted": 0}, {"atoms": "Si2–F1", "group": "F", "length_ang": 1.699, "bond_order": 0.52, "charge": -0.6, "hydrogen_bonds_accepted": 1, "angle_from_the_leaving_atom": 177}, {"atoms": "Si2–F3", "group": "F", "length_ang": 1.689, "bond_order": 0.51, "charge": -0.62, "hydrogen_bonds_accepted": 0, "angle_from_the_leaving_atom": 89}, {"atoms": "Si2–F4", "group": "F", "length_ang": 1.688, "bond_order": 0.52, "charge": -0.62, "hydrogen_bonds_accepted": 0, "angle_from_the_leaving_atom": 86}, {"atoms": "Si2–F8", "group": "F", "length_ang": 1.711, "bond_order": 0.48, "charge": -0.6, "hydrogen_bonds_accepted": 1, "angle_from_the_leaving_atom": 87}, {"atoms": "Si2–O15", "group": "OH", "length_ang": 1.756, "bond_order": 0.55, "charge": -0.85, "hydrogen_bonds_accepted": 1, "angle_from_the_leaving_atom": 88}]}, {"point": "saddle 5", "what": "Between the two ends of its descents, Si2–N5 breaks.", "unstable_mode_per_cm": "47i", "that_mode_mostly_changes": ["Si2–N5"], "free_energy_at_25_C_kJ_per_mol": {"ωB97M-V": -11.6, "PBE0-D3(BJ)": -0.9, "r²SCAN-D4": -14.4, "LC-ωPBE-D3(BJ)": -8.0, "ωB97M-V in C-PCM": 18.6}, "energy_without_thermal_terms_by_ωB97M-V_kJ_per_mol": -90.2, "centre": "Si2", "centre's_charge": 2.03, "centre's_neighbours": [{"atoms": "Si2–N5", "group": "NH(Si)(Si), which leaves", "length_ang": 2.908, "bond_order": 0.07, "charge": -1.15, "hydrogen_bonds_accepted": 0}, {"atoms": "Si2–F1", "group": "F", "length_ang": 1.684, "bond_order": 0.52, "charge": -0.61, "hydrogen_bonds_accepted": 1, "angle_from_the_leaving_atom": 80}, {"atoms": "Si2–F3", "group": "F", "length_ang": 1.675, "bond_order": 0.54, "charge": -0.62, "hydrogen_bonds_accepted": 0, "angle_from_the_leaving_atom": 85}, {"atoms": "Si2–F4", "group": "F", "length_ang": 1.631, "bond_order": 0.59, "charge": -0.61, "hydrogen_bonds_accepted": 0, "angle_from_the_leaving_atom": 177}, {"atoms": "Si2–F8", "group": "F", "length_ang": 1.654, "bond_order": 0.57, "charge": -0.6, "hydrogen_bonds_accepted": 0, "angle_from_the_leaving_atom": 77}, {"atoms": "Si2–O15", "group": "OH", "length_ang": 1.709, "bond_order": 0.62, "charge": -0.84, "hydrogen_bonds_accepted": 1, "angle_from_the_leaving_atom": 77}]}, {"point": "the products' complex", "molecules": "SiHOF₄⁻ + C₂H₄O₂ + Si₂H₈N⁺ + 2 H₂O", "free_energy_at_25_C_kJ_per_mol": {"ωB97M-V": -38.5, "PBE0-D3(BJ)": -28.2, "r²SCAN-D4": -39.1, "LC-ωPBE-D3(BJ)": -34.7, "ωB97M-V in C-PCM": -26.3}, "energy_without_thermal_terms_by_ωB97M-V_kJ_per_mol": -108.7, "centre": "Si2", "centre's_charge": 2.04, "centre's_neighbours": [{"atoms": "Si2–N5", "group": "NH₂(Si)(Si), which leaves", "length_ang": 3.712, "bond_order": 0, "charge": -0.96, "hydrogen_bonds_accepted": 0}, {"atoms": "Si2–F1", "group": "F", "length_ang": 1.636, "bond_order": 0.59, "charge": -0.6, "hydrogen_bonds_accepted": 0}, {"atoms": "Si2–F3", "group": "F", "length_ang": 1.691, "bond_order": 0.52, "charge": -0.63, "hydrogen_bonds_accepted": 0}, {"atoms": "Si2–F4", "group": "F", "length_ang": 1.715, "bond_order": 0.5, "charge": -0.62, "hydrogen_bonds_accepted": 1}, {"atoms": "Si2–F8", "group": "F", "length_ang": 1.632, "bond_order": 0.6, "charge": -0.6, "hydrogen_bonds_accepted": 0}, {"atoms": "Si2–O15", "group": "OH", "length_ang": 1.654, "bond_order": 0.71, "charge": -0.9, "hydrogen_bonds_accepted": 1}], "imaginary_modes_counted_as_real_per_cm": ["15i"]}], "barrier": {"at_25_C_kJ_per_mol": {"ωB97M-V": 30.5, "PBE0-D3(BJ)": 34.1, "r²SCAN-D4": 26.4, "LC-ωPBE-D3(BJ)": 30.0, "ωB97M-V in C-PCM": 40.1}, "range_over_the_methods_kJ_per_mol": 13.7, "that_range_as_percent_of_ωB97M-V's_barrier": 45, "by_ωB97M-V_it_runs": "from intermediate 1 to saddle 2", "its_parts_by_ωB97M-V_kJ_per_mol": {"energy_in_a_vacuum": 16.6, "the_continuum": 29.5, "zero_point_energy": -13.4, "thermal_enthalpy": 1.2, "minus_T_times_entropy": -3.4}, "the_same_rise_by_the_structures'_B3LYP-D4_kJ_per_mol": 29.7}, "rates": [{"celsius": 25, "barrier_by_ωB97M-V_kJ_per_mol": 30.5, "log10_of_the_rate_per_second_with_1_mol_per_L_of_etchant_with_its_parts_together": {"ωB97M-V": 7.5, "PBE0-D3(BJ)": 6.8, "r²SCAN-D4": 8.2, "LC-ωPBE-D3(BJ)": 7.5, "ωB97M-V in C-PCM": 5.8}}, {"celsius": 80, "barrier_by_ωB97M-V_kJ_per_mol": 38.3, "log10_of_the_rate_per_second_with_1_mol_per_L_of_etchant_with_its_parts_together": {"ωB97M-V": 7.2, "PBE0-D3(BJ)": 6.3, "r²SCAN-D4": 7.4, "LC-ωPBE-D3(BJ)": 6.9, "ωB97M-V in C-PCM": 5.4}}], "another_path": {"mechanism": "associative: the centre takes a new group, and the bond breaks afterwards", "points": ["the reactants' complex", "saddle 1", "intermediate 1", "saddle 2", "intermediate 2", {"point": "saddle 6", "what": "Between the two ends of its descents, Si2–N5 breaks.", "unstable_mode_per_cm": "76i", "that_mode_mostly_changes": ["Si2–N5"], "free_energy_at_25_C_kJ_per_mol": {"ωB97M-V": 13.2, "PBE0-D3(BJ)": 24.0, "r²SCAN-D4": 11.6, "LC-ωPBE-D3(BJ)": 23.7, "ωB97M-V in C-PCM": 19.4}, "energy_without_thermal_terms_by_ωB97M-V_kJ_per_mol": -45.9, "centre": "Si2", "centre's_charge": 2.15, "centre's_neighbours": [{"atoms": "Si2–N5", "group": "NH(Si)(Si), which leaves", "length_ang": 2.79, "bond_order": 0.1, "charge": -1.18, "hydrogen_bonds_accepted": 0}, {"atoms": "Si2–F1", "group": "F", "length_ang": 1.577, "bond_order": 0.67, "charge": -0.55, "hydrogen_bonds_accepted": 0, "angle_from_the_leaving_atom": 77}, {"atoms": "Si2–F3", "group": "F", "length_ang": 1.576, "bond_order": 0.67, "charge": -0.55, "hydrogen_bonds_accepted": 0, "angle_from_the_leaving_atom": 75}, {"atoms": "Si2–F4", "group": "F", "length_ang": 1.588, "bond_order": 0.66, "charge": -0.57, "hydrogen_bonds_accepted": 0, "angle_from_the_leaving_atom": 179}, {"atoms": "Si2–F8", "group": "F", "length_ang": 1.572, "bond_order": 0.68, "charge": -0.55, "hydrogen_bonds_accepted": 0, "angle_from_the_leaving_atom": 76}]}, "the products' complex"], "barrier_at_25_C_kJ_per_mol": {"ωB97M-V": 30.5, "PBE0-D3(BJ)": 34.1, "r²SCAN-D4": 26.4, "LC-ωPBE-D3(BJ)": 30.0, "ωB97M-V in C-PCM": 40.1}}, "other_minima": [{"point": "intermediate 5", "what": "an adduct", "molecules": "Si₃C₂H₁₁NO₂F₄ + 3 H₂O", "free_energy_at_25_C_kJ_per_mol": {"ωB97M-V": -27.0, "PBE0-D3(BJ)": -11.4, "r²SCAN-D4": -24.9, "LC-ωPBE-D3(BJ)": -24.7, "ωB97M-V in C-PCM": -17.3}, "energy_without_thermal_terms_by_ωB97M-V_kJ_per_mol": -103.3, "centre": "Si2", "centre's_charge": 1.95, "centre's_neighbours": [{"atoms": "Si2–N5", "group": "NH(Si)(Si), which leaves", "length_ang": 1.973, "bond_order": 0.44, "charge": -1.09, "hydrogen_bonds_accepted": 0}, {"atoms": "Si2–F1", "group": "F", "length_ang": 1.676, "bond_order": 0.52, "charge": -0.62, "hydrogen_bonds_accepted": 0, "angle_from_the_leaving_atom": 90}, {"atoms": "Si2–F3", "group": "F", "length_ang": 1.681, "bond_order": 0.51, "charge": -0.61, "hydrogen_bonds_accepted": 0, "angle_from_the_leaving_atom": 88}, {"atoms": "Si2–F4", "group": "F", "length_ang": 1.667, "bond_order": 0.55, "charge": -0.62, "hydrogen_bonds_accepted": 0, "angle_from_the_leaving_atom": 176}, {"atoms": "Si2–F8", "group": "F", "length_ang": 1.694, "bond_order": 0.5, "charge": -0.61, "hydrogen_bonds_accepted": 1, "angle_from_the_leaving_atom": 87}, {"atoms": "Si2–O11", "group": "O(C)", "length_ang": 1.852, "bond_order": 0.42, "charge": -0.57, "hydrogen_bonds_accepted": 0, "angle_from_the_leaving_atom": 85}]}], "ways_into_side_wells": [{"from": "intermediate 2", "to": "intermediate 5", "point": "saddle 7", "what": "Between the two ends of its descents, Si2–O11 forms.", "unstable_mode_per_cm": "46i", "that_mode_mostly_changes": ["Si2–O11"], "free_energy_at_25_C_kJ_per_mol": {"ωB97M-V": 9.7, "PBE0-D3(BJ)": 21.3, "r²SCAN-D4": 12.0, "LC-ωPBE-D3(BJ)": 13.9, "ωB97M-V in C-PCM": 18.9}, "energy_without_thermal_terms_by_ωB97M-V_kJ_per_mol": -60.5, "centre": "Si2", "centre's_charge": 2.03, "centre's_neighbours": [{"atoms": "Si2–N5", "group": "NH(Si)(Si), which leaves", "length_ang": 1.947, "bond_order": 0.47, "charge": -1.11, "hydrogen_bonds_accepted": 0}, {"atoms": "Si2–F1", "group": "F", "length_ang": 1.623, "bond_order": 0.59, "charge": -0.59, "hydrogen_bonds_accepted": 0, "angle_from_the_leaving_atom": 92}, {"atoms": "Si2–F3", "group": "F", "length_ang": 1.638, "bond_order": 0.58, "charge": -0.58, "hydrogen_bonds_accepted": 0, "angle_from_the_leaving_atom": 87}, {"atoms": "Si2–F4", "group": "F", "length_ang": 1.65, "bond_order": 0.59, "charge": -0.61, "hydrogen_bonds_accepted": 0, "angle_from_the_leaving_atom": 171}, {"atoms": "Si2–F8", "group": "F", "length_ang": 1.631, "bond_order": 0.59, "charge": -0.59, "hydrogen_bonds_accepted": 0, "angle_from_the_leaving_atom": 86}, {"atoms": "Si2–O11", "group": "O(C)", "length_ang": 2.845, "bond_order": 0.06, "charge": -0.59, "hydrogen_bonds_accepted": 1, "angle_from_the_leaving_atom": 90}]}], "net_reaction": {"about": "That bond's reaction with the neutral reagent, between separate molecules in the continuum with no explicit water, each at 1 mol/L but for water, which is pure. Against eight measured equilibria, ωB97M-V's net reactions are 28 kJ/mol (109%) too favourable for the four in which HF replaces a borate's OH, and 6 (47%) off on average for the rest. Against the NBS tables (Wagman et al., J. Phys. Chem. Ref. Data 11, Suppl. 2, 1982), ωB97M-V in SMD hydrates a lone HF 14 kJ/mol (43%) too weakly, and a water 4 kJ/mol (16%) too strongly, which by itself makes the side with HF too high.", "smiles": "F + F[Si](F)(F)N([SiH3])[SiH3] >> F[Si](F)(F)F + [SiH3]N[SiH3]", "free_energy_at_25_C_kJ_per_mol": {"ωB97M-V": -50.0, "PBE0-D3(BJ)": -47.3, "r²SCAN-D4": -57.0, "LC-ωPBE-D3(BJ)": -43.2, "CCSD(T)": -53.4, "ωB97M-V in C-PCM": -51.4}, "energy_without_thermal_terms_by_ωB97M-V_kJ_per_mol": -40.1}, "other_saddles_or_held_points": {"about": "These are the structures' own B3LYP-D4 energies, with no thermal terms, above the reactants' complex. None is on the paths above.", "list": [{"between": ["the products' complex", "intermediate 3"], "is_a_saddle": true, "energy_kJ_per_mol": -36.1, "changing_bonds_ang": ["Si–N 3.27"]}]}, "starts_in_the_search": 8395, "doubts": ["Some of these results are doubtful; see the notes after them."], "series": ["Si–N(SiH₃)₂, with NH₂ or F on the centre, in which what changes is the number of F groups on the centre", "SiF₃ bound to N, in which what changes is the group that leaves", "SiF₃ bound to SiH₃ through a bridge, in which what changes is the bridge", "SiF₃–N(SiH₃)₂ with each etchant"], "structures_ang": {"the separate cluster": ["F -1.927 -1.935 0.408", "Si -1.650 -0.385 0.175", "F -2.467 0.034 -1.125", "F -2.358 0.335 1.406", "N -0.030 0.000 -0.006", "Si 1.137 -0.373 1.275", "Si 0.601 0.782 -1.466", "H 1.771 0.876 1.752", "H 2.174 -1.291 0.753", "H 0.373 -1.018 2.368", "H 2.046 0.982 -1.212", "H 0.401 -0.089 -2.646", "H -0.073 2.082 -1.682"], "the reactants' complex": ["F -0.315 -0.064 1.519", "Si -1.324 1.135 1.251", "F -0.864 2.357 2.156", "F -2.675 0.609 1.933", "N -1.629 1.534 -0.350", "Si -2.775 0.579 -1.310", "Si -0.959 2.929 -1.209", "F 1.292 1.975 0.394", "C -1.331 -3.295 -0.492", "C -0.114 -2.419 -0.489", "O 0.756 -2.730 0.453", "O 0.041 -1.488 -1.278", "O 2.506 0.770 2.546", "O 2.966 -1.294 0.847", "O 2.014 0.293 -1.097", "H -4.075 1.285 -1.396", "H -2.219 0.423 -2.672", "H -2.960 -0.731 -0.655", "H -2.060 3.399 -2.089", "H 0.176 2.552 -2.076", "H -0.595 4.001 -0.262", "H 2.620 -0.248 -0.533", "H -1.055 -4.344 -0.314", "H -1.983 -2.973 0.337", "H -1.878 -3.188 -1.436", "H 1.558 -2.126 0.507", "H 3.292 1.272 2.810", "H 2.069 1.321 1.860", "H 3.771 -1.803 1.027", "H 2.886 -0.612 1.566", "H 1.246 -0.331 -1.229", "H 1.619 1.210 -0.318"], "saddle 1": ["F -1.711 1.361 -0.928", "Si -0.543 1.603 -1.990", "F -1.094 1.451 -3.479", "F -0.422 3.214 -1.879", "N 1.011 1.035 -1.669", "Si 1.712 -0.418 -2.381", "Si 2.084 1.969 -0.624", "F -0.986 -0.764 -2.192", "C 0.752 1.554 3.145", "C -0.179 0.707 2.330", "O 0.213 -0.193 1.586", "O -1.451 1.005 2.496", "O -1.167 -1.727 -0.062", "O -0.059 -4.136 -0.051", "O -3.252 -0.486 1.306", "H 1.538 -1.622 -1.542", "H 3.171 -0.131 -2.443", "H 1.228 -0.638 -3.758", "H 2.926 2.900 -1.413", "H 1.272 2.735 0.344", "H 2.962 1.017 0.093", "H -3.740 -1.015 1.955", "H 0.517 2.618 2.999", "H 0.594 1.323 4.211", "H 1.794 1.351 2.875", "H -0.641 -1.159 0.577", "H -1.076 -1.243 -1.167", "H -0.763 -2.644 -0.055", "H 0.756 -4.114 -0.579", "H -2.089 0.391 2.000", "H -2.744 -1.132 0.772", "H -0.610 -4.813 -0.476"], "intermediate 1": ["F -0.225 0.022 2.826", "Si 0.663 1.305 2.280", "F 0.783 2.572 3.305", "F 2.039 0.611 2.980", "N 1.357 1.313 0.696", "Si 2.879 0.488 0.425", "Si 0.547 2.154 -0.608", "F -0.813 1.987 1.697", "C 0.654 -1.001 -3.405", "C -0.147 -1.286 -2.174", "O 0.589 -1.597 -1.127", "O -1.380 -1.231 -2.147", "O -2.744 -1.417 0.030", "O -3.178 0.923 0.910", "O -0.591 -2.197 1.240", "H 2.849 -0.921 0.879", "H 4.023 1.177 1.074", "H 3.137 0.487 -1.035", "H -0.706 1.492 -1.039", "H 0.254 3.566 -0.262", "H 1.468 2.165 -1.771", "H -0.431 -3.080 1.609", "H 1.373 -0.195 -3.189", "H 1.237 -1.896 -3.674", "H -0.002 -0.713 -4.234", "H 0.073 -1.802 -0.297", "H -2.031 -1.806 0.630", "H -2.938 -0.462 0.387", "H -2.333 1.304 1.237", "H -3.775 0.915 1.676", "H -2.255 -1.327 -0.863", "H -0.373 -1.550 1.941"], "saddle 2": ["F 1.675 1.872 0.599", "Si 0.069 1.998 1.154", "F -0.431 2.239 -0.373", "F -1.512 2.142 1.708", "N 0.184 0.310 1.795", "Si 1.740 -0.026 2.662", "Si -1.290 -0.357 2.605", "F 0.510 3.269 2.066", "C -1.998 0.956 -3.975", "C -0.927 0.450 -3.055", "O -1.147 -0.380 -2.170", "O 0.256 0.985 -3.269", "O 0.423 -1.203 -0.219", "O 2.236 0.363 -1.679", "O -0.113 -3.685 0.540", "H 2.717 -0.578 1.706", "H 1.417 -1.027 3.702", "H 2.225 1.213 3.299", "H -1.559 0.364 3.864", "H -2.423 -0.329 1.664", "H -0.952 -1.768 2.905", "H 0.673 -4.253 0.578", "H -2.890 0.322 -3.913", "H -2.260 1.982 -3.667", "H -1.626 1.005 -5.008", "H 0.220 -2.153 0.027", "H 0.293 -0.431 0.770", "H -0.180 -0.920 -0.969", "H 1.926 -0.439 -1.217", "H 2.200 1.039 -0.974", "H -0.433 -3.647 1.457", "H 0.976 0.685 -2.615"], "intermediate 2": ["F -3.051 -0.116 1.712", "Si -1.443 -0.089 1.485", "F -0.614 -1.484 1.432", "F -1.155 0.085 3.104", "N -1.788 -0.312 -0.427", "Si -2.077 -2.031 -0.946", "Si -3.027 0.835 -1.097", "F -0.714 1.310 1.133", "C 2.499 -2.199 1.844", "C 2.365 -0.940 1.039", "O 2.412 -0.924 -0.192", "O 2.225 0.151 1.762", "O 0.543 2.960 -1.369", "O 0.585 0.278 -1.821", "O 2.347 2.479 0.615", "H -2.937 -2.671 0.067", "H -2.776 -1.960 -2.249", "H -0.770 -2.694 -1.091", "H -4.337 0.161 -0.998", "H -2.994 2.082 -0.312", "H -2.660 1.073 -2.508", "H 2.237 1.006 1.210", "H 2.178 -3.065 1.252", "H 3.565 -2.325 2.101", "H 1.930 -2.131 2.780", "H 1.315 -0.103 -1.276", "H 0.530 2.020 -1.674", "H 0.902 3.466 -2.113", "H 0.650 -0.144 -2.691", "H -0.885 -0.057 -0.904", "H 3.231 2.640 0.251", "H 1.716 2.702 -0.119"], "saddle 3": ["F -3.183 0.893 -1.319", "Si -2.239 -0.082 -0.377", "F -1.318 1.175 0.074", "F -3.412 -0.410 0.696", "N -1.008 -1.216 0.635", "Si -1.099 -2.990 0.238", "Si -1.037 -0.922 2.431", "F -2.163 -1.199 -1.561", "C 1.347 3.840 1.047", "C 1.483 2.545 0.303", "O 1.683 1.501 1.086", "O 1.402 2.453 -0.921", "O 0.007 0.624 -2.475", "O 1.787 -1.395 -2.611", "O 1.768 -0.896 0.027", "H -0.400 -3.226 -1.036", "H -2.520 -3.381 0.210", "H -0.401 -3.683 1.345", "H 0.320 -1.230 2.927", "H -1.404 0.479 2.696", "H -2.029 -1.862 2.991", "H -0.039 -0.956 0.337", "H 2.135 3.929 1.810", "H 1.383 4.689 0.354", "H 0.377 3.838 1.571", "H 0.498 1.272 -1.922", "H -0.314 1.128 -3.237", "H 1.323 -2.231 -2.770", "H 2.334 -1.501 0.529", "H 1.097 -0.691 -2.720", "H 1.877 -1.131 -0.935", "H 1.744 0.635 0.574"], "intermediate 3": ["F -1.961 1.304 -0.855", "Si -0.746 2.212 -0.133", "F -0.821 3.397 -1.310", "F 0.594 2.923 0.593", "N -0.607 0.769 1.271", "Si 0.097 1.370 2.827", "Si -2.088 -0.260 1.392", "F -1.826 3.007 0.866", "C -1.077 -3.220 -2.684", "C -0.304 -2.181 -1.930", "O -0.269 -0.997 -2.272", "O 0.315 -2.643 -0.866", "O 3.016 1.054 -0.530", "O 1.633 -0.998 0.671", "O 0.442 1.252 -1.171", "H -0.186 0.338 3.853", "H -0.544 2.633 3.226", "H 1.556 1.497 2.669", "H -2.182 -1.124 0.203", "H -3.270 0.601 1.577", "H -1.918 -1.115 2.590", "H 0.825 -1.938 -0.349", "H -1.938 -3.528 -2.068", "H -1.435 -2.818 -3.639", "H -0.453 -4.112 -2.848", "H 0.135 0.119 0.937", "H 3.639 0.921 -1.262", "H 0.194 0.346 -1.534", "H 2.072 -1.463 1.400", "H 2.291 -0.367 0.301", "H 1.414 1.262 -0.946", "H 3.401 1.755 0.020"], "saddle 4": ["F 1.118 2.781 0.865", "Si 0.089 1.895 -0.141", "F -1.087 3.096 -0.110", "F 0.789 2.535 -1.526", "N -1.097 0.817 -1.343", "Si -2.795 1.455 -1.444", "Si -0.379 0.470 -2.976", "F 1.168 0.579 -0.143", "C 0.499 -4.313 0.025", "C 0.732 -2.914 0.505", "O 0.773 -2.022 -0.473", "O 0.875 -2.611 1.687", "O 2.736 1.390 2.633", "O 0.595 -0.191 2.807", "O -0.721 1.100 1.251", "H -2.778 2.726 -2.186", "H -3.359 1.562 -0.088", "H -3.552 0.444 -2.220", "H -0.608 1.657 -3.821", "H -1.143 -0.679 -3.513", "H 1.042 0.113 -2.854", "H 0.944 -1.104 -0.148", "H -0.437 -4.348 -0.554", "H 1.316 -4.605 -0.654", "H 0.447 -5.006 0.872", "H -1.177 -0.092 -0.865", "H 2.946 1.916 3.420", "H 2.279 2.006 2.024", "H 1.463 0.303 2.842", "H 0.772 -1.071 2.375", "H -1.360 1.653 1.727", "H -0.091 0.458 2.025"], "intermediate 4": ["F 1.129 2.734 0.873", "Si 0.061 1.877 -0.132", "F -1.075 3.126 -0.114", "F 0.788 2.522 -1.513", "N -1.141 0.852 -1.395", "Si -2.820 1.524 -1.478", "Si -0.412 0.548 -3.026", "F 1.126 0.539 -0.182", "C 0.582 -4.339 0.128", "C 0.762 -2.919 0.566", "O 0.729 -2.050 -0.428", "O 0.925 -2.587 1.740", "O 2.705 1.311 2.606", "O 0.628 -0.224 2.802", "O -0.750 1.083 1.207", "H -2.781 2.805 -2.203", "H -3.380 1.629 -0.120", "H -3.610 0.545 -2.263", "H -0.587 1.770 -3.834", "H -1.202 -0.553 -3.624", "H 0.994 0.134 -2.903", "H 0.876 -1.113 -0.141", "H -0.371 -4.433 -0.416", "H 1.388 -4.607 -0.574", "H 0.594 -5.012 0.992", "H -1.233 -0.067 -0.939", "H 2.925 1.822 3.400", "H 2.263 1.944 1.999", "H 1.501 0.299 2.818", "H 0.800 -1.117 2.363", "H -1.413 1.631 1.651", "H 0.000 0.327 2.140"], "saddle 5": ["F -0.861 -2.424 -1.161", "Si 0.487 -2.174 -2.139", "F 1.791 -1.526 -2.966", "F 0.596 -3.694 -2.719", "N 0.127 0.518 -1.099", "Si -1.369 1.124 -1.753", "Si 1.666 1.319 -1.232", "F -0.517 -1.465 -3.246", "C -0.150 2.895 2.560", "C -0.210 1.432 2.253", "O 0.794 0.715 2.221", "O -1.422 0.991 1.984", "O 0.743 -1.813 1.686", "O -1.805 -1.591 1.272", "O 1.426 -2.193 -0.712", "H -1.819 2.369 -1.070", "H -2.436 0.112 -1.592", "H -1.157 1.455 -3.181", "H 1.867 1.684 -2.655", "H 1.735 2.571 -0.430", "H 2.745 0.420 -0.766", "H -1.469 0.026 1.729", "H 0.807 3.149 3.031", "H -0.240 3.442 1.607", "H -0.995 3.192 3.198", "H 0.006 0.040 -0.204", "H -0.255 -1.937 1.672", "H 1.045 -1.968 0.698", "H -2.573 -2.053 1.643", "H -1.744 -1.848 0.328", "H 2.354 -1.951 -0.846", "H 0.833 -0.818 1.888"], "the products' complex": ["F -0.875 0.306 -2.388", "Si 0.136 -0.970 -2.229", "F -1.167 -1.927 -1.734", "F 1.419 0.029 -2.773", "N -0.806 -1.377 1.338", "Si -2.102 -2.642 1.102", "Si 0.229 -1.470 2.835", "F 0.336 -1.910 -3.548", "C -1.414 2.990 -0.597", "C -1.074 1.848 0.314", "O -1.919 1.192 0.925", "O 0.200 1.552 0.489", "O 2.003 2.233 -1.268", "O 3.167 -0.029 -0.009", "O 0.906 -1.308 -0.805", "H -3.161 -2.050 0.271", "H -1.445 -3.816 0.503", "H -2.590 -2.944 2.465", "H 1.408 -0.621 2.586", "H 0.585 -2.894 2.990", "H -0.605 -0.980 3.949", "H 3.102 0.001 0.958", "H -1.104 3.929 -0.110", "H -2.493 3.015 -0.791", "H -0.856 2.905 -1.540", "H -1.248 -0.421 1.290", "H 1.805 1.613 -2.001", "H 2.153 3.103 -1.669", "H 2.987 0.887 -0.301", "H 1.753 -0.840 -0.587", "H 0.825 1.986 -0.167", "H -0.153 -1.391 0.501"], "saddle 6": ["F -2.681 -0.030 1.921", "Si -1.110 0.019 1.794", "F -0.461 -1.354 1.371", "F -0.620 0.235 3.290", "N -1.954 -0.384 -0.834", "Si -2.312 -2.087 -0.998", "Si -3.134 0.848 -1.201", "F -0.582 1.280 1.017", "C 2.659 -2.088 1.896", "C 2.497 -0.858 1.052", "O 2.618 -0.860 -0.174", "O 2.233 0.235 1.740", "O 0.607 2.830 -1.562", "O 0.732 0.141 -1.932", "O 2.298 2.535 0.548", "H -3.056 -2.563 0.193", "H -3.155 -2.364 -2.192", "H -1.036 -2.825 -1.130", "H -3.223 1.122 -2.659", "H -4.451 0.354 -0.731", "H -2.796 2.115 -0.511", "H 2.239 1.081 1.170", "H 1.999 -2.052 2.773", "H 2.469 -2.988 1.299", "H 3.700 -2.116 2.258", "H 0.936 -0.236 -2.801", "H -0.287 3.048 -1.259", "H 0.580 1.866 -1.781", "H 1.443 -0.176 -1.330", "H -1.020 -0.169 -1.224", "H 3.183 2.750 0.215", "H 1.684 2.688 -0.218"], "intermediate 5": ["F -1.403 -2.787 -0.524", "Si -0.181 -1.640 -0.479", "F 0.534 -2.369 0.856", "F 0.801 -2.465 -1.543", "N -1.255 -0.556 0.771", "Si -0.621 -0.537 2.470", "Si -3.036 -0.887 0.681", "F -0.894 -0.758 -1.738", "C 3.173 -1.215 0.235", "C 2.268 -0.101 -0.163", "O 1.033 -0.245 -0.385", "O 2.777 1.072 -0.262", "O -1.142 2.364 0.395", "O 1.138 2.740 -1.096", "O 0.271 1.274 -3.207", "H 0.805 -0.169 2.467", "H -1.399 0.514 3.168", "H -0.892 -1.840 3.102", "H -3.314 -2.139 1.408", "H -3.685 0.245 1.383", "H -3.479 -0.922 -0.721", "H -1.158 0.433 0.459", "H 4.220 -0.904 0.155", "H 2.944 -1.480 1.279", "H 2.971 -2.100 -0.380", "H -1.194 2.777 1.272", "H -1.924 2.691 -0.078", "H 0.826 2.304 -1.933", "H 0.346 2.700 -0.506", "H 2.054 1.808 -0.591", "H -0.162 0.538 -2.727", "H -0.423 1.654 -3.766"], "saddle 7": ["F -2.190 -2.740 0.341", "Si -0.790 -1.945 0.139", "F -0.021 -1.947 1.585", "F 0.103 -3.244 -0.351", "N -1.592 -0.256 0.682", "Si -1.509 0.112 2.463", "Si -3.275 0.002 0.033", "F -0.759 -1.328 -1.371", "C 3.378 -0.352 1.563", "C 2.276 0.105 0.657", "O 1.718 -0.635 -0.156", "O 1.919 1.362 0.823", "O 1.932 -0.332 -2.920", "O -0.240 1.931 -0.536", "O -0.039 1.532 -3.169", "H -2.396 1.285 2.653", "H -2.048 -1.043 3.201", "H -0.126 0.458 2.824", "H -3.460 1.463 -0.076", "H -3.407 -0.654 -1.278", "H -4.198 -0.571 1.034", "H -1.028 0.497 0.215", "H 4.100 0.455 1.750", "H 2.922 -0.629 2.528", "H 3.875 -1.236 1.144", "H 1.724 -1.181 -3.338", "H 1.839 -0.493 -1.957", "H 1.114 1.595 0.252", "H -0.636 2.796 -0.351", "H -0.179 1.850 -1.530", "H 0.689 0.858 -3.178", "H 0.303 2.285 -3.674"]}, "notes_on_the_results": {"doubts": ["A side branch leads to intermediate 5, with another of the molecules bound to the centre. By a scan on the learned potential, with ωB97M-V's energy at its top, breaking the named bond from there, or one like it, is easier than returning to the path. That rival reaction may well be the main one, and the barrier leaves its branch out."]}, "run_times": ["search by a learned potential (OrbMol-v2) plus a model of solvation (32 atoms): 932 s on 32 vCPUs (Intel Xeon).", "convergence of saddles, with the descents to their ends, by B3LYP-D4 in C-PCM water, in PySCF, 9 runs (32 atoms): 384 to 1,362 s each on 16 vCPUs (AMD EPYC, Intel Xeon).", "relaxation of the lowest candidates by B3LYP-D4 in C-PCM water, in PySCF, 9 runs (32 atoms): 120 to 774 s each on 16 vCPUs (AMD EPYC, Intel Xeon).", "vibrations by B3LYP-D4 in C-PCM water, in PySCF, 15 runs (32 atoms): 778 to 1,454 s each on 32 vCPUs (AMD EPYC, Intel Xeon).", "def2-TZVPD single points in PySCF, in four functionals in SMD water, and in ωB97M-V also in C-PCM and a vacuum, 16 runs (32 atoms): 827 to 1,438 s each on 8 vCPUs (AMD EPYC, Intel Xeon).", "search by a learned potential (OrbMol-v2) plus a model of solvation, 3 runs (13 to 19 atoms): 105 to 799 s each on 16 vCPUs (AMD EPYC).", "relaxation of the lowest candidates by B3LYP-D4 in C-PCM water, in PySCF, 6 runs (2 to 19 atoms): 12 to 225 s each on 4 vCPUs (AMD EPYC, Intel Xeon).", "vibrations by B3LYP-D4 in C-PCM water, in PySCF, 3 runs (13 to 19 atoms): 154 to 224 s each on 16 vCPUs (AMD EPYC, Intel Xeon).", "def2-TZVPD single points in PySCF, in four functionals in SMD water, and in ωB97M-V also in C-PCM and a vacuum, 6 runs (2 to 19 atoms): 11 to 358 s each on 4 vCPUs (AMD EPYC, Intel Xeon).", "search by a learned potential (OrbMol-v2) plus a model of solvation, 3 runs (2 to 10 atoms): 11 to 133 s each on 4 vCPUs (AMD EPYC, Intel Xeon).", "vibrations by B3LYP-D4 in C-PCM water, in PySCF, 3 runs (2 to 10 atoms): 7 to 86 s each on 4 vCPUs (AMD EPYC)."]}